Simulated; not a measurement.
{"molecule": "B(iPr)3", "what": "How triisopropylborane ionises, takes up an electron and breaks into ions, in the gas", "formula": "C9H21B", "ligands": {"iPr": "isopropyl"}, "about": "Each species is calculated as one molecule in vacuum, in its lowest form found. Molecules are chosen to fill series, and some have never been made.", "series": ["The ions of M(iPr)3, in the gas", "The ions of BX3, in the gas", "The ions of BH₃₋ₙ(iPr)ₙ, in the gas", "The ions of BMe₃₋ₙ(iPr)ₙ, in the gas", "The ions of B(iPr)₃₋ₙClₙ, in the gas", "Ions by the loss of iPr from M(iPr)3, in the gas", "Ions by the loss of X from BX3, in the gas", "Ions by the loss of iPr from BH₃₋ₙ(iPr)ₙ, in the gas"], "method": {"program": "PySCF 2.15.1, with density fitting. Our own code converges most of its orbitals, by direct minimisation, moves the atoms, and does some of its sums in a faster order.", "structures": "Relaxed in ωB97X-D3(BJ) and def2-TZVP (def2-SVP on C and H past 12 atoms), with core potentials beyond Kr, and with diffuse s and p functions for an anion. Differences of its forces gave the harmonic vibrations. Hirshfeld's charges and spins rest on spherical, spin-restricted Hartree–Fock atoms in their ground configurations, with fractional fillings.", "search": "A neutral's shapes, conformers and spins were searched with the learned potential OrbMol-v2, and then with DFT. Each ion was relaxed in its likely spins, first in def2-SVP, from the neutral's structure, from forms that the potential proposed and, with up to 8 atoms, from stretched and bent ones. It's the lowest form that any start reached, even if its bonds changed. Other isomers weren't searched for, and may lie lower.", "energies": "Differences of single points on those structures, with all electrons and scalar relativity (X2C), in x2c-TZVPPall with diffuse s, p and d functions (on H, x2c-TZVPall with a diffuse s). Each electronic state is the lowest found in ωB97X-D3(BJ), and the other methods start from it. Open shells are unrestricted, and so is a singlet where that was found to lower it. The main method is ωB97M-V, whose VV10 term is added after convergence, and B2GP-PLYP is a double hybrid. Each species has the spin that is lowest in ωB97M-V, unless all three other functionals put another lower. PBE0, and r²SCAN more so, tend to spread a hole or an extra electron too widely, which makes such ions too stable. An anion counts only if it holds its electron, in ωB97M-V and at its own structure, since the energy of one that doesn't depends on the basis.", "shared_terms": "Every method's value includes the same spin–orbit shift, from two-component X2C with Boettger's screening, in a split-valence basis, with 30% exact and 70% non-collinear Slater exchange, whose spin part is scaled where a transition metal's spin would otherwise change. In tests that scaling itself lowered a state by up to 0.14 eV (2% of an ionisation energy), and which states had it isn't recorded. The shift can also miss much of a degenerate level's lowering, which matters most in small radicals of heavy metals. Adiabatic values and thresholds are for 0 K, with the same unscaled zero-point energies. Vertical ones have none. An affinity is positive where the anion lies below the neutral.", "neutrals_whose_search_was_refined_in_PBE0-D3(BJ)_in_dft": ["B(iPr)3", "B(iPr)2", "iPr"]}, "checks_against_measurements": ["On 58 measured vertical ionisation energies of main-group molecules (all closed-shell, and mostly halides, hydrides and organics), ωB97M-V is off by a mean of 0.14 eV (1.3%), which passes the limit of 3% that was set beforehand, as do its trends. Its mean signed error is -0.7%, and its largest is 0.64 eV. Its differences between related molecules are 8% off, and 123 of the 123 that are clearly not zero have the right sign. The other methods' mean errors are PBE0-D3(BJ) 2.6% on 58, r²SCAN-D4 3.9% on 58, B2GP-PLYP-D3(BJ) 1.5% on 58, CCSD(T) 0.8% on 57.", "On 34 measured adiabatic ionisation energies of main-group molecules (mostly small hydrides, halides and alkyls, and none of Ga, In, Sn or Zn), ωB97M-V is off by a mean of 0.16 eV (1.6%), which passes the limit of 3% that was set beforehand, as do its trends. Its mean signed error is -1.5%, and its largest is 0.49 eV. Its differences between related molecules are 6% off, and 62 of the 63 that are clearly not zero have the right sign. The other methods' mean errors are PBE0-D3(BJ) 2.0% on 52, r²SCAN-D4 2.6% on 52, B2GP-PLYP-D3(BJ) 1.4% on 52, CCSD(T) 0.7% on 52. Cases that ωB97M-V was probably fitted to don't count for it.", "On 16 measured thresholds of dissociative ionisation (of halomethanes, three hydrides and three carbonyls), ωB97M-V is off by a mean of 0.25 eV (2.1%), which passes the limit of 3% that was set beforehand, as do its trends. It had no case like this one, so this counts as unchecked.", "Vertical affinities and the other thresholds have no check of their own."], "check_of_the_search": "120 of these molecules, of up to 25 atoms, were drawn at random and calculated again from other starts, with twice the search. Of 63 main-group ones, 59 kept their ionisation energies and adiabatic affinity within 0.05 eV (about 0.5% of an ionisation energy), and in 1 a value changed by over 0.2 eV or only one search found the ion. Of 57 with a transition metal, 54 kept their ionisation energies and adiabatic affinity within 0.05 eV (about 0.5% of an ionisation energy), and in none a value changed by over 0.2 eV or only one search found the ion.", "check_in_a_second_code": "Psi4 1.11 repeated ωB97M-V's single points for 56 small molecules drawn at random, from its own first guess and with no search for the electronic state. Of 99 adiabatic ionisation energies and affinities, 88 agree within 0.02 eV (about 0.2% of an ionisation energy, or 1% of an affinity), and 9 differ by over 0.1 eV. In 8 of those Psi4's total energies are the higher, as they would be if it stopped in a higher state. The median difference is 0.3 meV. ", "ionisation": {"vertical_ionisation_energy": {"eV": {"ωB97M-V": 9.47, "PBE0-D3(BJ)": 9.12, "r²SCAN-D4": 8.85, "B2GP-PLYP-D3(BJ)": 9.42}, "agreement": "They agree on its sign, and span 0.62 eV (7% of ωB97M-V's).", "of_which_eV": {"spin–orbit": 0.0}}, "adiabatic_ionisation_energy": {"eV": {"ωB97M-V": 8.6, "PBE0-D3(BJ)": 8.37, "r²SCAN-D4": 8.2, "B2GP-PLYP-D3(BJ)": 8.58}, "agreement": "They agree on its sign, and span 0.40 eV (5% of ωB97M-V's).", "of_which_eV": {"zero-point": -0.09, "spin–orbit": 0.0}}, "the_ion's_relaxation_from_the_neutral's_structure_in_ωB97M-V_eV": -0.78, "the_orbital_that_is_emptied_in_ωB97M-V": {"percent_on": {"C 2p": 59, "H 1s": 20, "B 2p": 17}, "rms_radius_Å": 2.1, "without_that_electron_it_is_a": "doublet"}}, "attachment": {"notes": ["At the neutral's structure, B(iPr)3⁻ isn't bound in these calculations, so no vertical affinity is given.", "The lowest form found of B(iPr)3⁻ doesn't hold its electron in ωB97M-V."]}, "breaking": {"a_threshold_is": "The least energy that an electron has to bring, for two parts at rest in their lowest forms. An ion can appear later than that, since no barrier or rate of breaking is calculated, and attachment happens only at the molecule's resonances, which aren't calculated either. A negative threshold means that the step gives out energy. To break a bond into neutrals or an ion pair, an electron usually has to excite the molecule first, which can take several eV more than the energy given. Only the breaks that are listed were calculated, and another, such as one within a ligand or the loss of H2 or HX, may need less.", "breaks": [{"parts": [{"species": "B(iPr)2", "name": "diisopropylboron", "spins": {"B(iPr)2": "doublet", "B(iPr)2⁺": "singlet", "B(iPr)2⁻": "singlet"}, "in_ωB97M-V_eV": {"adiabatic ionisation energy": 5.56, "adiabatic electron affinity": 0.29}}, {"species": "iPr", "name": "isopropyl radical", "spins": {"iPr": "doublet", "iPr⁺": "singlet", "iPr⁻": "singlet"}, "in_ωB97M-V_eV": {"adiabatic ionisation energy": 7.24, "adiabatic electron affinity": -0.29}}], "thresholds": [{"bond dissociation energy at 0 K": "B(iPr)3 → B(iPr)2 + iPr", "eV": {"ωB97M-V": 4.16, "PBE0-D3(BJ)": 3.89, "r²SCAN-D4": 3.68, "B2GP-PLYP-D3(BJ)": 4.01}, "agreement": "They agree on its sign, and span 0.48 eV (12% of ωB97M-V's).", "of_which_eV": {"zero-point": -0.24, "spin–orbit": 0.0}}, {"dissociative ionisation": "e⁻ + B(iPr)3 → B(iPr)2⁺ + iPr + 2 e⁻", "eV": {"ωB97M-V": 9.72, "PBE0-D3(BJ)": 9.6, "r²SCAN-D4": 9.45, "B2GP-PLYP-D3(BJ)": 9.66}, "agreement": "They agree on its sign, and span 0.27 eV (3% of ωB97M-V's).", "of_which_eV": {"zero-point": -0.23, "spin–orbit": 0.0}, "dissociation_energy_of_B(iPr)3⁺_into_these_in_ωB97M-V_eV": 1.11}, {"dissociative ionisation": "e⁻ + B(iPr)3 → B(iPr)2 + iPr⁺ + 2 e⁻", "eV": {"ωB97M-V": 11.4, "PBE0-D3(BJ)": 11.26, "r²SCAN-D4": 11.1, "B2GP-PLYP-D3(BJ)": 11.35}, "agreement": "They agree on its sign, and span 0.30 eV (3% of ωB97M-V's).", "of_which_eV": {"zero-point": -0.23, "spin–orbit": 0.0}, "dissociation_energy_of_B(iPr)3⁺_into_these_in_ωB97M-V_eV": 2.8}, {"dissociative attachment": "e⁻ + B(iPr)3 → B(iPr)2⁻ + iPr", "eV": {"ωB97M-V": 3.87, "PBE0-D3(BJ)": 3.79, "r²SCAN-D4": 3.59, "B2GP-PLYP-D3(BJ)": 3.86}, "agreement": "They agree on its sign, and span 0.28 eV (7% of ωB97M-V's).", "of_which_eV": {"zero-point": -0.31, "spin–orbit": 0.0}}, {"dissociative attachment": "e⁻ + B(iPr)3 → B(iPr)2 + iPr⁻", "eV": {"ωB97M-V": 4.45, "PBE0-D3(BJ)": 4.3, "r²SCAN-D4": 4.1, "B2GP-PLYP-D3(BJ)": 4.36}, "agreement": "They agree on its sign, and span 0.35 eV (8% of ωB97M-V's).", "of_which_eV": {"zero-point": -0.29, "spin–orbit": 0.0}}, {"ion pair": "e⁻ + B(iPr)3 → B(iPr)2⁺ + iPr⁻ + e⁻", "eV": {"ωB97M-V": 10.01, "PBE0-D3(BJ)": 10.01, "r²SCAN-D4": 9.88, "B2GP-PLYP-D3(BJ)": 10.01}, "agreement": "They agree on its sign, and span 0.13 eV (1% of ωB97M-V's).", "of_which_eV": {"zero-point": -0.28, "spin–orbit": 0.0}}]}], "notes": ["In ωB97M-V the lowest dissociative ionisation here is e⁻ + B(iPr)3 → B(iPr)2⁺ + iPr + 2 e⁻, at 9.72 eV. It's the lowest in the other methods too.", "In ωB97M-V the lowest dissociative attachment here is e⁻ + B(iPr)3 → B(iPr)2⁻ + iPr, at 3.87 eV. It's the lowest in the other methods too."]}, "structures": [{"species": "B(iPr)3", "spin": "singlet", "in_ωB97X-D3(BJ)": {"parts": [{"part": "B", "count": 1, "Hirshfeld_charge_e": 0.18}, {"part": "iPr", "count": 3, "distances_Å": {"B–C": 1.586}, "Hirshfeld_charge_e": -0.06}], "angles_degrees": {"C–B–C": [120]}, "zero_point_energy_eV": 7.822, "atoms_Å": "B 0.000 0.000 0.000; C -0.525 -0.652 2.417; C -0.109 0.510 1.498; C -1.118 1.668 1.584; H -1.505 -1.063 2.126; H -0.605 -0.319 3.466; H 0.205 -1.478 2.387; H 0.867 0.886 1.850; H -0.817 2.520 0.951; H -2.122 1.351 1.258; H -1.208 2.040 2.618; C -1.023 -2.053 -1.132; C -1.277 -0.589 -0.732; C -1.616 0.267 -1.965; H -1.901 -2.484 -1.641; H -0.807 -2.684 -0.254; H -0.167 -2.138 -1.821; H -2.152 -0.571 -0.059; H -0.783 0.277 -2.687; H -1.829 1.313 -1.689; H -2.504 -0.125 -2.489; C 1.836 1.550 -0.872; C 1.386 0.082 -0.766; C 2.441 -0.766 -0.037; H 1.102 2.164 -1.419; H 2.799 1.632 -1.405; H 1.971 2.001 0.124; H 1.285 -0.314 -1.792; H 3.414 -0.723 -0.556; H 2.144 -1.827 0.021; H 2.601 -0.409 0.994"}}, {"species": "B(iPr)3⁺", "spin": "doublet", "⟨S²⟩_in_ωB97M-V": 0.75, "starts_relaxed": {"by the learned potential": 28, "by DFT": 3}, "in_ωB97X-D3(BJ)": {"parts": [{"part": "B", "count": 1, "Hirshfeld_charge_e": 0.27, "Hirshfeld_spin": 0.19}, {"part": "iPr", "count": 1, "distances_Å": {"B–C": 1.832}, "Hirshfeld_charge_e": 0.42, "Hirshfeld_spin": 0.59}, {"part": "iPr", "count": 2, "distances_Å": {"B–C": 1.539}, "Hirshfeld_charge_e": 0.15, "Hirshfeld_spin": 0.1}], "angles_degrees": {"C–B–C": [110, 114, 136]}, "zero_point_energy_eV": 7.734, "atoms_Å": "B 0.000 0.000 0.000; C -0.483 -0.650 2.495; C -0.115 0.590 1.731; C -1.085 1.734 1.645; H -1.519 -0.970 2.321; H -0.377 -0.404 3.570; H 0.207 -1.488 2.306; H 0.927 0.904 1.875; H -0.797 2.482 0.891; H -2.120 1.408 1.475; H -1.047 2.255 2.622; C -1.076 -2.010 -0.961; C -1.323 -0.532 -0.577; C -1.657 0.344 -1.807; H -1.987 -2.418 -1.426; H -0.841 -2.635 -0.085; H -0.256 -2.109 -1.688; H -2.163 -0.486 0.130; H -0.852 0.317 -2.556; H -1.840 1.394 -1.532; H -2.572 -0.039 -2.284; C 1.854 1.655 -0.635; C 1.444 0.177 -0.525; C 2.476 -0.679 0.225; H 1.115 2.254 -1.189; H 2.813 1.733 -1.169; H 1.997 2.111 0.358; H 1.344 -0.229 -1.555; H 3.444 -0.632 -0.296; H 2.180 -1.738 0.280; H 2.641 -0.311 1.250"}}], "run_times": ["ωB97X-D3(BJ) relaxations of a neutral species, with its vibrations, and its single points in four functionals and with spin–orbit coupling, and its ions at that structure, its Hartree–Fock orbitals and its dipole in small fields, in PySCF (31 atoms): 1,580 s on 16 vCPUs (Intel Xeon).", "search over the ions' shapes, conformers and spins, with the learned potential OrbMol-v2, 3 runs (10 to 31 atoms): 55 to 238 s each on 4 vCPUs (AMD EPYC).", "ωB97X-D3(BJ) relaxations of a cation, with its vibrations, and its single points in four functionals and with spin–orbit coupling, in PySCF (31 atoms): 1,601 s on 16 vCPUs (AMD EPYC).", "ωB97X-D3(BJ) relaxations of an anion, in PySCF (31 atoms): 1,272 s on 16 vCPUs (AMD EPYC).", "ωB97X-D3(BJ) relaxations of a neutral species, with its vibrations, and its single points in four functionals and with spin–orbit coupling, and its ions at that structure, its Hartree–Fock orbitals and its dipole in small fields, in PySCF (21 atoms): 912 s on 8 vCPUs (AMD EPYC).", "ωB97X-D3(BJ) relaxations of a cation, with its vibrations, and its single points in four functionals and with spin–orbit coupling, in PySCF (21 atoms): 495 s on 8 vCPUs (AMD EPYC).", "ωB97X-D3(BJ) relaxations of an anion, with its vibrations, and its single points in four functionals and with spin–orbit coupling, in PySCF (21 atoms): 861 s on 8 vCPUs (AMD EPYC).", "ωB97X-D3(BJ) relaxations of a neutral species, with its vibrations, and its single points in four functionals and with spin–orbit coupling, and its ions at that structure, its Hartree–Fock orbitals and its dipole in small fields, in PySCF (10 atoms): 272 s on 4 vCPUs (AMD EPYC).", "ωB97X-D3(BJ) relaxations of a cation, with its vibrations, and its single points in four functionals and with spin–orbit coupling, in PySCF (10 atoms): 163 s on 4 vCPUs (AMD EPYC).", "ωB97X-D3(BJ) relaxations of an anion, with its vibrations, and its single points in four functionals and with spin–orbit coupling, in PySCF (10 atoms): 250 s on 4 vCPUs (AMD EPYC)."]}